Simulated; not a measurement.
{"formula": "BaSr2O3", "space_group": "Immm", "property": "point defect", "of": {"defect": "interstitial O"}, "method": {"name": "HSE06 supercell at one k-point, with the atoms held where r²SCAN left them after a search in PBEsol, and corrected for its size", "program": "VASP 6.6.1, with our DFT code for the band gap and the permittivities, and pydefect 0.10.1 for the correction"}, "notes": ["Charges from 0 to −2 were calculated, in a supercell of 54 atoms whose images lie 11.2 Å apart. There, at one mean-value k-point, away from Γ, VASP relaxed nine defect structures with PBEsol, and then, with r²SCAN, the best at each charge that the defect held. A relaxation stops, often at its first step in the second functional, once it is predicted to gain under 4 meV more in the first or 8 meV in the second, and that gain is counted. One that runs out of steps may have up to 50 meV left. The size correction (after Kumagai and Oba) uses a static permittivity of 24 to 33 by axis.", "Only its likeliest places were calculated, so a lower one may have been missed. Only the nearest neighbours are listed, so longer bonds may be left out.", "The remaining notes are on the crystal's structure and ground state.", "The gap in r²SCAN is typically 20 to 30% too narrow, by our tests."], "caution": "Some of these results are doubtful; see the notes after them.", "structure": {"cell": {"a": 3.726, "b": 5.301, "c": 11.267}, "sites": [["Ba", "2a", 0, 0, 0], ["Sr", "4i", 0, 0, 0.3316], ["O", "2d", 0.5, 0, 0.5], ["O", "4j", 0.5, 0, 0.1783]], "relaxed_in": "r²SCAN", "starting_structure": "a calculated one from the Alexandria database"}, "values": {"host_band_gap_eV": 3.92, "stable_charges": [0, -2], "further_charges_may_be_stable": true, "transition_levels": [{"charges": "0/-2", "above_valence_band_eV": 2.45, "below_conduction_band_eV": 1.48}]}, "ground_state": {"method": "r²SCAN", "program": "our DFT code", "energy_above_hull_meV_per_atom": 25, "magnetic_order": "none"}, "notes_on_the_results": {"notes": ["VASP then ran HSE06 on three of the defect's structures and on the perfect cell, with the atoms held. Those are the states that were stable in r²SCAN or might become so, and the hybrid hasn't tested any other charge. The valence-band top is the perfect cell's highest level, moved by r²SCAN's step from its k-point to the true top, and the gap of 3.9 eV is HSE06's by our DFT code.", "As the Fermi level rises through the gap, the defect's charge goes from 0 to −2. (0/−2) lies 2.45 eV above the valence-band top and 1.48 eV below the conduction-band bottom. It takes more than one electron at once (negative U), and there the charge −1 lies 0.27 eV higher. No positive state was found to be stable in the gap.", "Counting from the valence-band top, the study from r²SCAN's energies, in the same gap, has (0/−2) at 2.33 eV.", "At a charge of −2, it has 2 Sr at 2.24 Å, 2 Ba at 2.43 Å and 2 O at 2.71 Å. At a charge of 0, it has 1 O at 1.49 Å, and one O atom has moved 0.7 Å away from it.", "At a charge of 0, HSE06 leaves a force of 1.1 eV/Å, net of any in the perfect cell, on an atom, so that state might gain up to some tenths of an eV by relaxing.", "No run was made at a positive charge, since the search stops where PBEsol shows no level of the defect's own for more holes, so such a state isn't ruled out.", "HSE06 often makes so wide a gap too narrow, by a few tenths of an eV or, in the widest, by over 2 eV, so levels may lie further from one edge or both than is given, and one just inside the true gap may be missed.", "Another form of this crystal is 4 meV per atom lower, so this one may be unstable to a distortion that this supercell can't hold."], "on_the_method": {"known_error": "This sort of defect wasn't checked systematically, but donors' levels deeper than 0.1 eV were 0.3 eV from measured ones on average, and anion vacancies' 0.5 eV."}}, "run_times": {"this_property": ["Our DFT code, r²SCAN single point (6 atoms, 72 k-points): 7 s on 4 vCPUs (AMD EPYC).", "Our DFT code, HSE06 single point with band energies (6 atoms, 72 k-points, bands at 1 k-point): 9 s on 16 vCPUs (AMD EPYC).", "Our DFT code, r²SCAN single point with band energies (6 atoms, 243 k-points, bands at 4 k-points): 8 s on 4 vCPUs (AMD EPYC).", "Our DFT code, r²SCAN DFPT Γ-point phonons, permittivity and Born charges with their ground state (6 atoms, 135 k-points, further k-points of its own for the field's response): 19 s on 16 vCPUs (AMD EPYC).", "pydefect, finite-size charge corrections, 8 runs: 1 to 3 s each on 4 vCPUs (AMD EPYC), summing to 18 s.", "Its runs, timed or not, include those on the perfect crystal, and the semilocal search for the defect's structures."]}}